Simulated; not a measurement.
{"formula": "Y2MnCoSi2C", "space_group": "Cm", "property": "band gap", "method": {"name": "HSE06, without phonons or spin–orbit coupling", "program": "dft", "known_error": "In our tests HSE06 closed several narrow gaps, of up to 0.3 eV, and an optical one of 0.75 eV. A zero can also be false where the real crystal has a lower symmetry."}, "notes": ["The remaining notes are on the crystal's structure and ground state.", "r²SCAN puts the magnetic metals Cr, Fe and Co too low in energy beside many of their compounds, so one that has been made can seem unstable, most of all where that element is among its competing phases.", "r²SCAN can give a metal moments that are too large, or that the real one lacks, and can choose the wrong order."], "caution": "Some of these results are doubtful; see the notes after them.", "structure": {"cell": {"a": 10.651, "b": 3.894, "c": 6.822, "beta": 129.11}, "sites": [["Y", "2a", 0, 0, 0], ["Y", "2a", 0.1281, 0, 0.5897], ["Mn", "2a", 0.3651, 0, 0.2028], ["Co", "2a", 0.7659, 0, 0.3865], ["Si", "2a", 0.4076, 0, 0.5892], ["Si", "2a", 0.7091, 0, -0.0087], ["C", "2a", 0.5658, 0, 0.2949]], "relaxed_in": "r²SCAN", "starting_structure": "a calculated one from the Open Quantum Materials Database"}, "values": {"band_gap_eV": 0.0}, "ground_state": {"method": "r²SCAN", "program": "dft", "energy_above_hull_meV_per_atom": 5, "band_gap_eV": 0.0, "magnetic_order": "antiferromagnetic"}, "notes_on_the_results": {"notes": ["The moments change markedly in HSE06: one on Co is 1.39 μB, against 0.58 μB in r²SCAN.", "In a metal a hybrid usually overstates the moments of d electrons, so the larger moment needn't be the right one."]}, "run_times": {"this_property": ["HSE06 single point with band energies (14 atoms, 96 k-points, bands at 11 k-points, spin-polarised): 98 s on 16 vCPUs (AMD EPYC).", "HSE06 single point (14 atoms, 96 k-points, spin-polarised): 66 s on 16 vCPUs (AMD EPYC).", "Together these used 44 vCPU-minutes."]}}